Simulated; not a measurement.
{"formula": "C15H10BrFO", "space_group": "P-1", "property": "orbital make-up of the electronic states", "method": {"name": "r²SCAN+rVV10, with Löwdin's projections of the states", "program": "our DFT code", "known_error": "In our tests on 61 crystals, our DFT code and VASP agreed within 0.05 eV on a centre and 1 point on a share nine times in ten, but another choice of orbitals often changes a share by 10 to 60% of itself, and typically moves a centre by 0.1 eV, or by 0.3 for an early metal's d and 0.7 for a metal's p."}, "notes": ["Our DFT code projects the states on free atoms' orbitals, made orthogonal by Löwdin's method, and our own script averages over energy, so counts and shares are approximate.", "A shell's centre is the mean energy of the middle 80% of its filled states, over all its element's atoms, and its marks are the means around their 10% and 90% points. Its count includes its share of the bonds, so a formally empty shell has one too.", "What a shell has below the lowest energy that is counted, as in the 2s bands of N, O and F, is left out, so its count can be short.", "Energies are from the valence-band top, and states are counted down to −12 eV. A shell may have gaps between its marks, so its centre is a mean and needn't be a level. Weight in a distant band can pull a mark far out, and the centre too.", "The shares of the highest filled and the lowest empty state are means over any states that are degenerate with them. Those within 0.3 eV can differ, since a flatter band nearby can outweigh that state.", "The rest of the states lies in shells that aren't named, such as most elements' outer s, or in no orbital, as between the atoms.", "These states are calculated without spin–orbit coupling, which would split Br 4p.", "The remaining notes are on the crystal's structure and ground state.", "In a crystal of molecules, the gap in r²SCAN+rVV10 was typically 35 to 45% narrower than by G₀W₀ in our tests."], "values": {"filled_shells": {"C 2p": {"electrons_per_atom": 2.8, "centre_eV": -4.79, "lower_mark_eV": -9.5, "upper_mark_eV": -0.9}, "H 1s": {"electrons_per_atom": 0.7, "centre_eV": -5.78, "lower_mark_eV": -9.7, "upper_mark_eV": -3.1}, "O 2p": {"electrons_per_atom": 4.6, "centre_eV": -2.95, "lower_mark_eV": -6.3, "upper_mark_eV": -0.3}, "Br 4p": {"electrons_per_atom": 5.0, "centre_eV": -2.35, "lower_mark_eV": -5.5, "upper_mark_eV": -0.7}, "F 2p": {"electrons_per_atom": 5.3, "centre_eV": -5.94, "lower_mark_eV": -9.1, "upper_mark_eV": -3.1}}, "shares_within_0.3_eV_of_the_valence_band_top_percent": {"C 2p": 74, "O 2p": 18, "F 2p": 4, "Br 4p": 3, "the rest": 1}, "shares_within_0.3_eV_of_the_conduction_band_bottom_percent": {"C 2p": 79, "O 2p": 16, "F 2p": 1, "the rest": 3}, "shares_of_the_highest_filled_state_percent": {"C 2p": 86, "O 2p": 8, "F 2p": 5, "Br 4p": 1, "the rest": 1}, "shares_of_the_lowest_empty_state_percent": {"C 2p": 78, "O 2p": 17, "F 2p": 1, "the rest": 3}}, "structure": {"cell": {"a": 5.806, "b": 7.26, "c": 13.895, "alpha": 92.09, "beta": 96.61, "gamma": 92.69}, "sites": [["C", "2i", 0.0067, 0.0651, 0.1713], ["C", "2i", 0.0923, 0.9009, 0.6365], ["C", "2i", 0.1125, 0.0286, 0.3402], ["C", "2i", 0.1642, 0.009, 0.2455], ["C", "2i", 0.1927, 0.5142, 0.2405], ["C", "2i", 0.2034, 0.862, 0.8087], ["C", "2i", 0.2429, 0.5743, 0.1511], ["C", "2i", 0.25, 0.8482, 0.7118], ["C", "2i", 0.3368, 0.7693, 0.9761], ["C", "2i", 0.3583, 0.533, 0.3211], ["C", "2i", 0.3665, 0.3319, 0.7782], ["C", "2i", 0.3726, 0.801, 0.884], ["C", "2i", 0.423, 0.3903, 0.6898], ["C", "2i", 0.4637, 0.6513, 0.1414], ["C", "2i", 0.4731, 0.2846, 0.9535], ["H", "2i", 0.0462, 0.051, 0.0971], ["H", "2i", 0.0228, 0.4527, 0.2482], ["H", "2i", 0.1289, 0.8915, 0.5619], ["H", "2i", 0.1102, 0.5592, 0.0895], ["H", "2i", 0.1666, 0.7817, 1], ["H", "2i", 0.1961, 0.2719, 0.7865], ["H", "2i", 0.3247, 0.9489, 0.2315], ["H", "2i", 0.3182, 0.4891, 0.3912], ["H", "2i", 0.4119, 0.7926, 0.6955], ["H", "2i", 0.4561, 0.2245, 0.1366], ["O", "2i", 0.2687, 0.2759, 0.9695], ["Br", "2i", 0.1971, 0.3701, 0.5786], ["F", "2i", 0.2677, 0.9743, 0.4117]], "relaxed_in": "r²SCAN+rVV10", "starting_structure": "a measured one from the Crystallography Open Database"}, "ground_state": {"method": "r²SCAN+rVV10", "program": "our DFT code", "energy_above_hull_meV_per_atom": 232, "magnetic_order": "none"}, "run_times": {"this_property": ["Our DFT code, r²SCAN+rVV10 single point with density of states (56 atoms, 60 k-points, 320-point k-mesh for the density of states): 1.9 min on 16 vCPUs (AMD EPYC)."]}}